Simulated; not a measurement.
{"formula": "Ba2CaSeO6", "space_group": "Fm-3m", "property": "phonon spectrum", "method": {"name": "harmonic phonons by finite displacements in r²SCAN", "program": "The DFT code for the forces and phonopy 4.13 for the interpolation, with our own scripts for the force constants and sums", "known_error": "In our tests of r²SCAN on insulators without moments, the highest optical frequency at Γ, without any longitudinal shift, was typically 1.3% from the measured one (91 crystals) and the entropy at 298 K 1.2% (62), with nine in ten within about 6 and 4%, but one soft polar mode was 30% too low."}, "notes": ["The force constants are from frozen waves at 6 distinct wavevectors, on a superlattice that is at least 16 Å across.", "The LO–TO splitting is from Born charges and ε∞ found by perturbation theory with r²SCAN.", "The sums over the modes are given whether or not the crystal survives to each temperature, and leave out anharmonicity and thermal expansion.", "An instability between the calculated wavevectors could be missed, as could a weak one to a uniform strain.", "The Debye temperature is that of a Debye spectrum with the same mean frequency, and can lie far from the usual one, which rests on the sound waves.", "The dispersion's lines are in the reciprocal axes of the conventional cell, and run from Γ up to the wave that doubles the primitive cell. A point with * is interpolated, which is least sure for the lowest branches, and can make a real mode imaginary. At ζ = 0 the longitudinal modes have their shift for that direction.", "The remaining notes are on the crystal's structure and ground state.", "The gap in r²SCAN is typically 20 to 30% too narrow, by our tests."], "structure": {"cell": {"a": 8.203}, "sites": [["Ba", "8c", 0.25, 0.25, 0.25], ["Ca", "4a", 0, 0, 0], ["Se", "4b", 0.5, 0.5, 0.5], ["O", "24e", 0.2785, 0, 0]], "relaxed_in": "r²SCAN", "starting_structure": "a calculated one from the Materials Project"}, "values": {"has_imaginary_modes": false, "highest_frequency_cm-1": 712, "optical_frequencies_at_gamma_cm-1": [119, 119, 119, 132, 132, 132, 144, 144, 144, 257, 257, 257, 318, 318, 318, 445, 445, 445, 455, 455, 455, 514, 514, 586, 586, 586, 712], "frequencies_at_zone_boundary_cm-1": {"X": [91, 93, 93, 105, 105, 141, 141, 145, 161, 190, 198, 198, 249, 258, 258, 330, 330, 343, 447, 447, 460, 460, 490, 515, 536, 583, 584, 584, 640, 702], "L": [95, 95, 95, 95, 107, 111, 158, 164, 164, 177, 177, 206, 253, 253, 268, 311, 340, 340, 443, 443, 451, 451, 487, 522, 527, 527, 577, 577, 687, 708]}, "dispersion_cm-1": {"(ζ, 0, 0)": {"ζ = 0": [0, 0, 0, 119, 119, 119, 132, 132, 132, 144, 144, 172, 257, 257, 312, 318, 318, 318, 445, 445, 455, 455, 455, 514, 514, 523, 586, 586, 680, 712], "ζ = 1/2": [64, 64, 106, 106, 112, 112, 143, 143, 147, 167, 167, 203, 258, 258, 267, 325, 325, 331, 447, 447, 457, 457, 473, 515, 516, 548, 585, 585, 669, 709], "ζ = 1": [91, 93, 93, 105, 105, 141, 141, 145, 161, 190, 198, 198, 249, 258, 258, 330, 330, 343, 447, 447, 460, 460, 490, 515, 536, 583, 584, 584, 640, 702]}, "(ζ, ζ, 0)": {"ζ = 0": [0, 0, 0, 119, 119, 119, 132, 132, 132, 144, 144, 172, 257, 257, 312, 318, 318, 318, 445, 445, 455, 455, 455, 514, 514, 523, 586, 586, 680, 712], "ζ = 1/2": [82, 83, 98, 106, 112, 118, 156, 163, 166, 172, 180, 194, 252, 257, 268, 321, 331, 341, 443, 447, 452, 453, 495, 513, 527, 539, 577, 584, 676, 707], "ζ = 1": [91, 93, 93, 105, 105, 141, 141, 145, 161, 190, 198, 198, 249, 258, 258, 330, 330, 343, 447, 447, 460, 460, 490, 515, 536, 583, 584, 584, 640, 702]}, "(ζ, ζ, ζ)": {"ζ = 0": [0, 0, 0, 119, 119, 119, 132, 132, 132, 144, 144, 172, 257, 257, 312, 318, 318, 318, 445, 445, 455, 455, 455, 514, 514, 523, 586, 586, 680, 712], "ζ = 1/4*": [58, 58, 94, 110, 113, 113, 145, 153, 153, 158, 158, 173, 256, 256, 297, 315, 329, 329, 443, 443, 454, 454, 470, 520, 520, 524, 582, 582, 683, 711], "ζ = 1/2": [95, 95, 95, 95, 107, 111, 158, 164, 164, 177, 177, 206, 253, 253, 268, 311, 340, 340, 443, 443, 451, 451, 487, 522, 527, 527, 577, 577, 687, 708]}}, "density_of_states": {"bin_width_cm-1": 40, "percent_of_modes": [0, 2, 17, 7, 14, 0, 9, 2, 9, 0, 0, 14, 6, 6, 7, 0, 3, 4]}, "mean_frequency_cm-1": 327, "mean_frequency_by_element_cm-1": {"Ba": 109, "Ca": 251, "Se": 321, "O": 413}, "debye_temperature_of_the_mean_frequency_K": 627, "widest_gap_cm-1": 99, "branch_groups": [{"branches": 12, "range_cm-1": [0, 210], "kinetic_energy_percent": {"Ba": 49, "O": 36, "Se": 12}}, {"branches": 6, "range_cm-1": [246, 343], "kinetic_energy_percent": {"O": 55, "Ca": 41}}, {"branches": 10, "range_cm-1": [442, 586], "kinetic_energy_percent": {"O": 86, "Se": 13}}, {"branches": 1, "range_cm-1": [640, 687], "kinetic_energy_percent": {"O": 89, "Se": 10}}, {"branches": 1, "range_cm-1": [702, 712], "kinetic_energy_percent": {"O": 99}}], "zero_point_energy_meV_per_atom": 60.8, "vibrational_free_energy_meV_per_atom": {"50 K": 61, "100 K": 59, "200 K": 48, "298 K": 30, "600 K": -64, "1000 K": -245}, "vibrational_entropy_J_per_K_mol_atoms": {"50 K": 1.5, "100 K": 5.8, "200 K": 14.5, "298 K": 21.7, "600 K": 36.9, "1000 K": 49.1}, "isochoric_heat_capacity_J_per_K_mol_atoms": {"50 K": 3.7, "100 K": 9.0, "200 K": 16.1, "298 K": 19.7, "600 K": 23.4, "1000 K": 24.3}, "isochoric_specific_heat_at_298_K_J_per_g_K": 0.403, "mean_on_site_force_constant_N_per_m": {"Ba": 111, "Ca": 160, "Se": 611, "O": 189}, "rms_displacement_along_one_axis_at_298_K_Å": {"Ba": 0.075, "Ca": 0.068, "Se": 0.054, "O": 0.084}, "rms_displacement_along_one_axis_at_0_K_Å": {"Ba": 0.035, "Ca": 0.043, "Se": 0.031, "O": 0.058}}, "ground_state": {"method": "r²SCAN", "program": "dft", "energy_above_hull_meV_per_atom": 0, "magnetic_order": "none"}, "notes_on_the_results": {"notes": ["The optical frequencies at Γ are without the shift of the longitudinal modes, which takes none above the highest.", "The zone's boundary is listed only where a wave doubles the cell. The softest mode there has 100% of its kinetic energy on Ba, and moves the atoms mostly along the wavevector. Ba moves furthest."]}, "run_times": {"this_property": ["r²SCAN single point, 5 runs (10 atoms, 128 k-points): 8 to 19 s each on 4 vCPUs (AMD EPYC), summing to 81 s.", "r²SCAN single point, 20 runs: from 7 s (20 atoms, 64 k-points) to 24 s (40 atoms, 32 k-points) on 16 vCPUs (AMD EPYC), summing to 5.5 min.", "r²SCAN DFPT permittivity and Born charges with their ground state (10 atoms, 4×4×4 k-mesh, further k-points of its own for the field's response): 17 s on 4 vCPUs (AMD EPYC).", "phonopy, phonon spectrum and thermal properties from given force constants (10 atoms): 3 s on 4 vCPUs (AMD EPYC).", "phonopy, phonon density of states from given force constants (10 atoms): 3 s on 4 vCPUs (AMD EPYC).", "phonopy, phonon dispersion from given force constants (10 atoms): 2 s on 4 vCPUs (AMD EPYC).", "Together these used 95 vCPU-minutes."]}}